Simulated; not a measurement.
{"formula": "Mn6NiPt", "space_group": "P4/mmm", "property": "magnetocrystalline anisotropy and orbital moments", "method": {"name": "r²SCAN with spin–orbit coupling, in the projected form, by second variation, summed by tetrahedra, without the spins' canting", "program": "dft", "known_error": "On 20 ferromagnetic metals in our tests, given their measured structures and orders, it had the measured easy direction for 16 and the anisotropy constant within a factor of two for 10, but another order can reverse its sign. r²SCAN has no unique form for spins that can tilt. On 60 random magnets with small cells, in the DFT code but with smearing, older PAW data and coarser k-meshes, the spin–orbit part in its multicollinear form, which we trust less, differed from the projected form's by a median of 21%, and had the other sign for 6."}, "notes": ["With so heavy an element, second variation can be a third off a self-consistent result.", "The anisotropy is for 0 K, and includes the dipolar energy. We haven't tested the orbital moments against measurements.", "The remaining notes are on the crystal's structure and ground state.", "r²SCAN can give a metal moments that are too large, or that the real one lacks, and can choose the wrong order.", "r²SCAN's large moments on Mn made several metals' volumes over 5% too large in our tests."], "caution": "The crystal's structure or ground state is in some doubt; see the notes after the results.", "values": {"anisotropy_constant_MJ_per_m3": -0.35, "anisotropy_energy_meV_per_magnetic_atom": -0.04, "easy_plane_at_right_angles_to": "c", "direction_is_clear_of_the_k_point_error": true, "field_that_turns_it_out_of_the_plane_T": 1.0, "spin_magnetisation_T": 0.84, "orbital_moments_μB": {"spins along c": {"Mn1": 0.008, "Mn2": 0.01, "Mn3": 0.016, "Ni": 0.017, "Pt": 0.023}, "spins along a": {"Mn1": 0.009, "Mn2": 0.013, "Mn3": 0.017, "Ni": 0.021, "Pt": 0.026}}}, "structure": {"cell": {"a": 3.754, "c": 7.824}, "sites": [["Mn", "1a", 0, 0, 0], ["Mn", "1b", 0, 0, 0.5], ["Mn", "4i", 0, 0.5, 0.243], ["Ni", "1c", 0.5, 0.5, 0], ["Pt", "1d", 0.5, 0.5, 0.5]], "relaxed_in": "r²SCAN", "starting_structure": "a calculated one from the Alexandria database"}, "ground_state": {"method": "r²SCAN", "program": "dft", "energy_above_hull_meV_per_atom": null, "magnetic_order": "ferrimagnetic"}, "notes_on_the_results": {"notes": ["In the calculated order, spins are opposed in all of the Mn3–Mn3 pairs at 2.65 Å and in half of the Mn1–Mn3 pairs at 2.67 Å. An element's sites are numbered as they come in the structure. The real crystal's pattern can be another.", "Spin–orbit coupling is added to the collinear state by second variation. In r²SCAN the spin moments within atomic spheres are Mn1 3.71, Mn2 3.81, Mn3 ±3.72, Ni 0.30, Pt 0.13 μB. The magnetic atoms are taken to be those of Mn1, Mn2 and Mn3.", "The spins lie in the plane at right angles to c. Along c they cost 0.0398 meV per magnetic atom more, so K = −0.347 MJ/m³, to within about 0.057 from the k-points and how they are summed.", "In meV per magnetic atom, the energy along a less that along c is made of −0.084 from spin–orbit coupling in second variation with smearing, +0.000 from removing the smearing and +0.043 from the dipolar fields between the atoms (without a sample's shape). Half the change in each element's spin–orbit energy is Mn +0.019, Ni −0.027, Pt −0.066. That splits what two elements cause together equally between them, and would add up to the first part if second order were exact.", "Orbital moments are means over a site's atoms, projected on orthogonalised (Löwdin) atomic orbitals, in second variation, and positive where parallel to the atom's spin.", "As a magnet it has no easy axis, and so no magnetic hardness.", "The dipolar part is summed over the spin density of the run without spin–orbit coupling. It leaves out each atom's field on itself, taking an atom to be all the points that lie nearest to it. With touching spheres as the atoms, it would be +0.044 meV per magnetic atom, in place of +0.043.", "In its projected form, r²SCAN sees the spin density only along the direction that is being tested, so a tilt of the spins away from that direction has no exchange field. Symmetry lets the spins cant when they lie along some of these directions. The projected form leaves out the energy of that canting, which can exceed the whole anisotropy, and reverse its sign.", "The finest k-mesh has 11,664 points. The directions' energies are summed on it by tetrahedra, which have no smearing but converge more slowly with the k-mesh. The density, the spin and orbital moments and the elements' shares have a Gaussian smearing of 0.1 eV. The PAW data and the cutoff, of 627 eV, are the defaults of the DFT code.", "The remaining notes are on the crystal's structure and ground state.", "A non-collinear magnetic order, of which none was calculated, is likely to be lower.", "The energy above the hull isn't given."]}, "run_times": {"this_property": ["r²SCAN single point (8 atoms, 432 k-points, spin-polarised): 87 s on 4 vCPUs (Intel Xeon).", "NumPy and SciPy, dipolar sum over the spin density: 9 s on 4 vCPUs (Intel Xeon).", "r²SCAN single point with force-theorem magnetic anisotropy, continued from the converged state, 2 runs (8 atoms, 432 k-points, spin-polarised): 13 min (3,456-point k-mesh for the non-self-consistent bands) and 30 min (11,664-point k-mesh for the non-self-consistent bands) on 4 vCPUs (Intel Xeon).", "Together these used 3.0 vCPU-hours."]}}